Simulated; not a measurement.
{"step": "H in the O vacancy + H on a nearby anion → the vacancy + H₂, in a cell of charge +2", "site": "a vacancy of O", "place": "1.6 Å into the amorphous SiO₂ from interface 1, amorphous InGaZnO₄ under amorphous SiO₂", "stack": "amorphous SiO₂ on amorphous InGaZnO₄", "series": ["the reactions of one O vacancy (at O105, a vacancy of O) in a stack of amorphous SiO₂ on amorphous InGaZnO₄, by the reagent", "the step H in the O vacancy + H on a nearby anion → the vacancy + H₂, in a cell of charge +2, at the O vacancy of amorphous SiO₂ in a stack of amorphous SiO₂ on amorphous InGaZnO₄, by its depth at interface 1, amorphous InGaZnO₄ under amorphous SiO₂"], "model": "The clean cell has 245 atoms and is 11.0 × 11.0 Å in the plane. It repeats 14 Å of amorphous InGaZnO₄ and 12 Å of amorphous SiO₂, with no vacuum. The periodic stack has 14 Å of amorphous InGaZnO₄ and 12 Å of amorphous SiO₂, with two abrupt interfaces and no hydrogen. Both glasses were melted and quenched together, with walls to keep their cations from mixing, on the learned potential NEP89, and then annealed on the learned potential PET-MAD, while a restraint kept the layers from polarising along the normal. This one was chosen from 8 that r²SCAN relaxed, by their energies, gaps, built-in fields and odd coordinations. r²SCAN aged it by keeping whichever of 644 local disturbances lowered it, and relaxed its atoms and its period at a fixed area. The disorder of so small a cell leaves a built-in field of about 0.6 V/nm in the amorphous SiO₂, in r²SCAN. It is one model of many possible local structures.", "method": "Plane-wave PAW DFT in our DFT code, with waves that fade out about a cutoff of 510 eV and end at 561, the one k-point (¼, ¼, ¼) and 0.01 eV of Gaussian smearing. A model of springs sketched routes for this step, with its possible partners and the sides from which they meet. PET-MAD and another learned potential followed those, and proposed 7 routes. The meta-GGA r²SCAN took a single point at each one's top, and relaxed the ends of the lowest 5, with all atoms free in a fixed lattice. It ran a climbing-image nudged elastic band of five inner images on 3 of them, and the one with about the lowest top is given, with a preference for the named bonds and for low ends. The screened hybrid HSE06 then relaxed that route's ends and band again. The values in the double range-separated hybrid HISS are single points on HSE06's structures. A charge's periodic images are removed by this study's own solution of Komsa and Pasquarello's model for layered dielectrics. A band edge is the bulk's in the same functional, lined up by the potential in its layer. Every functional's start, top and end were solved with a search for lower electronic states. This is one step at one site of one model, and another mechanism can be lower. The energies have no vibrations, tunnelling or temperature.", "known_errors": "Against 10 measured activation energies of H₂'s reaction with dangling bonds and of the H's loss, with zero-point terms, HSE06 was 0.35 eV off on average (16% of their size). That missed our marks, but beat predicting no change between like cases. The others' mean misses were: HISS 0.36 eV (17%), r²SCAN 0.39 eV (18%). At the Si and Ge of a channel, its barriers counted from H₂ in the gas were on average 0.33 eV too low (21%), and its energies to free an H atom 0.48 eV too high (18%). Some of the measured barriers count from H₂ dissolved in the oxide, which could move that first error by 0.1 eV (6%) either way. Those are all in Si, SiGe, SiC or SiO₂, and no other material's, passivant's or step's energy was checked. In 162 cases drawn at random, a wider search from another seed found a top over 0.1 eV lower in r²SCAN for 11, by up to 1.05 eV (65% of its barrier). In 124 cases, VASP's r²SCAN barrier on the same structures differed by 0.01 eV on average (0.9%).", "notes": ["In HSE06 and r²SCAN the program warned that an end may lie above its minimum, which would make the barrier from it too low.", "In HSE06 and r²SCAN an atom over 5 Å away moves by over 0.4 Å between the ends, so the energies may include a change in the stack itself.", "In HSE06 the path from the end has to climb at least 0.79 eV out of a well past the top, which is more than its barrier. So no rate is given that way.", "In HSE06 the path passes a well of at least 0.79 eV, so it is more than one step, and only one of its tops was climbed.", "In HSE06 the path dips at least 0.79 eV under its start on that side of the top, so the barrier from that dip is higher.", "In r²SCAN the path from the end has to climb at least 0.70 eV out of a well past the top, which is more than its barrier. So no rate is given that way.", "In r²SCAN the path passes a well of at least 0.70 eV, so it is more than one step, and only one of its tops was climbed.", "In r²SCAN the path dips at least 0.70 eV under its start on that side of the top, so the barrier from that dip is higher."], "conventions": "The reaction energy is the end's less the start's. Each is this route's own local minimum, with the reactants or the products side by side, and their lowest form can lie well under it. Atoms keep their numbers in the clean stack, but for added ones and the site's own H, which follow those, and z runs across the layers. Each near atom is given in one periodic image, so a bond may cross the cell's edge. An IAO charge is an atom's charge in our DFT code's intrinsic atomic orbitals. This thin cell's gap is wider than the bulk's, so it can hold a carrier on atoms that it would leave in a thick layer.", "bonds_in_HSE06": {"broken": ["Ga9–O231", "In37–O130", "O107–H247", "Si149–H246", "Si174–H246"], "formed": ["Ga1–O194", "Zn49–O178", "Si174–O207", "H246–H247"]}, "barrier_eV": {"HSE06": 1.07, "HISS": 1.16, "r²SCAN": 1.03}, "reverse_barrier_eV": {"HSE06": 0.2, "HISS": 0.29, "r²SCAN": 0.19}, "reaction_energy_eV": {"HSE06": 0.86, "HISS": 0.87, "r²SCAN": 0.85}, "agreement_of_the_functionals": {"spread_of_the_barrier": "0.13 eV, or 12% of HSE06's barrier", "all_give_the_reaction_energy_one_sign": true}, "paths": {"HSE06": {"distance_along_it_angstrom": [0.0, 1.68, 2.35, 3.79, 4.85, 6.5, 9.1], "uncorrected_energy_eV": [0.0, -0.68, -0.7, -0.74, -0.79, 1.13, 0.91], "lengths_angstrom": {"Ga1–O194": [2.95, 2.12, 2.03, 2.0, 1.98, 2.08, 2.03], "Ga9–O231": [2.24, 2.21, 2.52, 3.01, 3.08, 3.06, 2.98], "In37–O130": [2.37, 2.42, 2.57, 2.82, 2.88, 2.84, 2.85], "Zn49–O178": [2.69, 2.58, 2.37, 2.16, 2.13, 2.12, 2.16], "Zn56–H246": [3.03, 2.7, 2.67, 2.72, 2.7, 3.03, 2.98], "O107–H247": [0.99, 0.98, 0.98, 0.97, 1.0, 2.17, 2.46], "Si149–H246": [1.6, 1.47, 1.47, 1.47, 1.48, 1.66, 2.17], "Si174–O207": [2.84, 1.74, 1.74, 1.73, 1.71, 1.68, 1.73], "Si174–H246": [1.68, 2.74, 2.83, 2.93, 2.96, 2.79, 3.29], "O244–H247": [3.25, 3.06, 2.99, 2.02, 1.57, 1.41, 2.64], "H246–H247": [3.32, 3.19, 3.15, 2.65, 2.45, 0.9, 0.76]}}, "r²SCAN": {"distance_along_it_angstrom": [0.0, 1.68, 2.64, 4.64, 6.61, 8.23, 11.01], "uncorrected_energy_eV": [0.0, -0.58, -0.52, -0.69, -0.7, 1.1, 0.9], "lengths_angstrom": {"Ga1–O194": [2.93, 3.33, 2.58, 2.0, 1.98, 2.08, 2.03], "Ga9–O231": [2.21, 2.17, 2.19, 2.3, 3.03, 2.97, 2.87], "In37–O130": [2.34, 2.3, 2.34, 2.48, 2.57, 2.49, 2.65], "Zn49–O178": [2.71, 2.66, 2.61, 2.51, 2.17, 2.19, 2.23], "Zn56–H246": [2.99, 3.12, 2.9, 2.64, 2.67, 3.04, 2.96], "O107–H247": [1.0, 0.99, 0.99, 1.0, 1.01, 2.17, 2.52], "Si149–H246": [1.61, 1.47, 1.47, 1.48, 1.48, 1.65, 2.27], "Si174–O207": [2.86, 1.75, 1.75, 1.72, 1.73, 1.7, 1.74], "Si174–H246": [1.68, 2.85, 2.78, 3.01, 2.85, 2.73, 3.27], "O244–H247": [3.26, 3.24, 3.12, 1.59, 1.55, 1.39, 2.65], "H246–H247": [3.34, 3.34, 3.25, 2.51, 2.43, 0.91, 0.76]}}}, "hydrogen's_vibrations_in_r²SCAN": {"moving_atoms_with_all_others_held": ["H246", "H247"], "harmonic_modes_per_cm": {"start": [813, 855, 1050, 1138, 1814, 2927], "top": ["386i", 552, 978, 1192, 1649, 2262], "end": [224, 263, 328, 425, 738, 4205]}, "zero_point_energy_to_add_eV": {"barrier": {"H": -0.122, "D": -0.086}, "reverse_barrier": {"H": 0.028, "D": 0.02}, "reaction_energy": {"H": -0.15, "D": -0.106}}}, "electrons_in_HSE06": {"gap of amorphous InGaZnO₄, eV": 2.62, "start": {"iao_charges": {"H246": -0.23, "H247": 0.42, "Si174": 1.72, "Si149": 1.69, "Zn56": 1.54, "O244": -0.9}, "localised orbitals over the valence edge of amorphous InGaZnO₄": [{"eV": 5.13, "spin": "both", "filling": 0.0, "largest_shares": {"H246": 0.11, "Si174": 0.08, "Si149": 0.07, "In30": 0.04}}]}, "top": {"iao_charges": {"H246": -0.12, "H247": 0.26, "Si174": 1.76, "Si149": 1.7, "Zn56": 1.54, "O244": -0.86}}, "end": {"iao_charges": {"H246": 0.07, "H247": 0.04, "Si174": 1.75, "Si149": 1.77, "Zn56": 1.54, "O244": -0.91}}}, "ends_in_HSE06": {"start": [{"atom": "H246", "bonds_angstrom": {"Si149": 1.601, "Si174": 1.683}, "bond_angles_degrees": [133.1]}, {"atom": "H247", "bonds_angstrom": {"O107": 0.993}}, {"atom": "Si174", "bonds_angstrom": {"O116": 1.572, "O243": 1.578, "O244": 1.585, "H246": 1.683}, "bond_angles_degrees": [94.3, 99.0, 107.8, 114.3, 117.4, 118.8]}, {"atom": "Si149", "bonds_angstrom": {"O194": 1.559, "O200": 1.575, "H246": 1.601, "O107": 1.626}, "bond_angles_degrees": [103.1, 103.2, 107.0, 107.8, 112.6, 121.8]}, {"atom": "Zn56", "bonds_angstrom": {"O194": 1.876, "O63": 1.931, "O130": 1.979, "O67": 1.983}, "bond_angles_degrees": [90.4, 90.6, 93.2, 106.8, 125.1, 140.0]}, {"atom": "O244", "bonds_angstrom": {"Si174": 1.585, "Si151": 1.652}, "bond_angles_degrees": [121.7]}], "end": [{"atom": "H246", "bonds_angstrom": {"H247": 0.761}}, {"atom": "H247", "bonds_angstrom": {"H246": 0.761}}, {"atom": "Si174", "bonds_angstrom": {"O116": 1.577, "O243": 1.591, "O244": 1.635, "O207": 1.728}, "bond_angles_degrees": [88.6, 101.3, 111.2, 112.1, 118.7, 123.7]}, {"atom": "Si149", "bonds_angstrom": {"O107": 1.532, "O200": 1.56, "O194": 1.58}, "bond_angles_degrees": [115.6, 121.2, 122.5]}, {"atom": "Zn56", "bonds_angstrom": {"O63": 1.917, "O130": 1.93, "O67": 1.944, "O194": 1.991}, "bond_angles_degrees": [78.8, 90.8, 101.4, 113.8, 132.2, 133.6]}, {"atom": "O244", "bonds_angstrom": {"Si174": 1.635, "Si151": 1.645}, "bond_angles_degrees": [95.0]}]}, "near_atoms_in_HSE06_angstrom": {"start": {"H247": [-2.4, -1.04, 0.38], "H246": [0.38, 0.77, 0.16], "O244": [0.76, -1.57, -0.19], "Si149": [-1.2, 0.95, -0.03], "O107": [-1.82, -0.54, -0.26], "Si174": [1.52, -0.23, -0.57], "O200": [-1.65, 1.59, 1.34], "O116": [2.78, 0.16, 0.3], "O243": [1.63, 0.18, -2.09], "Si151": [1.12, -3.01, -0.92], "O194": [-1.31, 1.72, -1.38], "O197": [2.22, -0.92, 2.63], "Zn56": [0.11, 2.34, -2.43], "O207": [2.43, -2.62, -1.8], "In30": [-2.37, -1.12, -2.29], "O184": [-0.16, -3.41, -1.83], "Si161": [3.28, 0.0, 1.84], "O63": [1.96, 2.89, -2.24], "O230": [1.52, -4.03, 0.25], "Si144": [-3.07, 2.03, 2.06], "O190": [-3.74, -1.58, 1.19], "O86": [-2.01, -3.6, 1.54], "O101": [-4.03, 0.74, 2.14], "O130": [0.44, 1.83, -4.31], "Zn53": [1.75, -1.55, -3.31], "Ga14": [-0.53, 0.32, -4.74], "In36": [2.8, 1.42, -3.49], "Si162": [-4.78, -0.32, 1.18], "Si171": [-3.36, -2.89, 2.09], "O127": [-3.22, -2.73, -1.25], "O135": [-4.93, 0.19, -0.35], "O177": [1.95, 4.42, -0.19], "Ga1": [-2.75, 4.0, -2.58], "O67": [-0.92, 3.95, -2.92], "Si165": [2.43, 4.36, -1.75], "In37": [-0.06, 4.05, -4.95], "Zn49": [-3.37, -1.46, -6.0], "O178": [-5.21, 0.31, -5.14], "Ga9": [-1.36, -4.23, -6.73], "O231": [-0.49, 5.24, -8.11]}, "top, those over 0.1 Å from the start": {"H247": [0.0, 0.0, 0.0], "H246": [0.02, 0.9, 0.07], "O244": [0.63, -1.24, -0.2], "Si149": [-1.58, 1.18, -0.27], "O107": [-2.1, -0.27, -0.47], "Si174": [2.07, -0.72, -0.89], "O200": [-1.88, 1.9, 1.1], "O116": [2.9, 0.03, 0.21], "O243": [1.96, 0.01, -2.27], "Si151": [0.88, -2.84, -0.7], "O194": [-1.52, 2.21, -1.5], "Zn56": [0.15, 2.52, -2.49], "O207": [2.36, -2.32, -1.35], "In30": [-2.55, -1.24, -2.19], "O184": [-0.23, -3.3, -1.74], "O63": [1.98, 2.92, -2.07], "O230": [1.26, -3.87, 0.46], "Si144": [-3.22, 2.04, 2.03], "O190": [-3.93, -1.74, 1.11], "O86": [-2.11, -3.7, 1.45], "O101": [-3.93, 0.61, 2.12], "O130": [0.68, 1.78, -4.21], "Zn53": [2.59, -1.82, -3.4], "Ga14": [-0.43, 0.38, -4.64], "Si171": [-3.44, -2.95, 2.04], "O127": [-3.79, -2.92, -1.36], "O177": [2.05, 4.61, -0.06], "Ga1": [-2.61, 3.76, -2.37], "O67": [-0.84, 4.08, -3.11], "Si165": [2.47, 4.41, -1.63], "In37": [-0.06, 4.39, -5.05], "Zn49": [-3.48, -1.17, -6.19], "O178": [-4.86, 0.22, -5.37], "Ga9": [-1.6, -3.88, -6.54], "O231": [-0.26, 5.12, -8.43]}, "end, those over 0.1 Å from the start": {"H247": [0.29, 1.13, 0.4], "H246": [0.41, 1.87, 0.29], "O244": [0.72, -1.43, -0.11], "Si149": [-1.64, 1.46, -0.27], "O107": [-1.67, -0.06, -0.5], "Si174": [2.04, -0.77, -0.81], "O200": [-2.0, 2.1, 1.11], "O116": [2.94, -0.01, 0.23], "O243": [1.85, 0.08, -2.14], "Si151": [0.97, -2.94, -0.72], "O194": [-1.5, 2.46, -1.48], "Zn56": [0.14, 2.55, -2.6], "O207": [2.42, -2.33, -1.46], "In30": [-2.28, -1.21, -2.08], "O230": [1.43, -4.01, 0.36], "Si144": [-3.34, 2.19, 2.07], "O130": [0.67, 1.72, -4.26], "Zn53": [1.78, -1.49, -3.4], "O127": [-3.21, -2.81, -1.13], "Ga1": [-2.61, 3.87, -2.44], "O67": [-0.83, 4.11, -3.23], "In37": [-0.06, 4.32, -5.18], "Zn49": [-3.55, -1.25, -6.09], "O178": [-4.95, 0.17, -5.27], "Ga9": [-1.64, -3.96, -6.64], "O231": [-0.31, 5.09, -8.44]}}, "other_routes_in_r²SCAN": ["Its top lies 0.00 eV over the given one's, and in it Si174–H246 doesn't change as named.", "Its top lies 0.14 eV over the given one's."], "run_times": ["r²SCAN relaxation in our DFT code (245 atoms): 102 s on 16 vCPUs (AMD EPYC).", "r²SCAN single point with a search for lower states in our DFT code, 4 runs (245 to 246 atoms): 126 to 407 s each on 16 vCPUs (AMD EPYC, Intel Xeon).", "sketches of the reaction's routes from a model of springs: 7 s on 2 vCPUs (AMD EPYC).", "searches for saddles and their ends with a learned potential, and not DFT (246 atoms): 74 s on one shared H100.", "r²SCAN single point in our DFT code, 7 runs (246 atoms): 54 to 109 s each on 16 vCPUs (AMD EPYC).", "r²SCAN relaxation of a reaction's end in our DFT code, 14 runs (246 atoms): 105 to 552 s each on 16 vCPUs (AMD EPYC, Intel Xeon).", "search of the reaction's routes with the learned potential PET-MAD (246 atoms): 999 s on 16 vCPUs (AMD EPYC).", "r²SCAN elastic band in our DFT code, 3 runs (246 atoms): 2,427 to 3,304 s each on 16 vCPUs (Intel Xeon).", "HSE06 relaxation in our DFT code (245 atoms): 22 s on one H200.", "HSE06 single point with a search for lower states in our DFT code, 4 runs (245 to 246 atoms): 35 to 39 s each on one H200.", "HSE06 relaxation of a reaction's end in our DFT code, 2 runs (246 atoms): 19 to 24 s each on one H200.", "HSE06 elastic band in our DFT code (246 atoms): 206 s on one H200.", "HISS single point with a search for lower states in our DFT code, 4 runs (245 to 246 atoms): 61 to 71 s each on one H200.", "r²SCAN displacements of hydrogen in our DFT code, 3 runs (246 atoms): 465 to 898 s each on 16 vCPUs (Intel Xeon)."]}